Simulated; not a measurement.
{"formula": "MnScInTe3", "space_group": "Cmcm", "property": "band gap and magnetic moments under pressure", "method": {"name": "r²SCAN+rVV10, from cells of slightly less and more volume with the shape and atoms relaxed, at 0 K", "program": "dft", "known_error": "In our tests of r²SCAN on nine mostly stiff crystals without moments, the gap's dE/d ln V was on average 1.0 eV from the measured one and its dE/dP 7 meV per GPa, though a soft crystal's error per GPa can be many times that, and those tests say nothing of a magnet's slopes."}, "notes": ["The slopes leave out spin–orbit coupling, which can change them.", "The remaining notes are on the crystal's structure and ground state.", "A non-collinear magnetic order, of which none was calculated, may be lower.", "Without a U, the gap in r²SCAN+rVV10 of a compound with moments on an open d shell can be several times too narrow.", "r²SCAN+rVV10 can choose the wrong magnetic order, or give one to a crystal that really has none."], "structure": {"cell": {"a": 4.205, "b": 14.906, "c": 11.136}, "sites": [["Mn", "4c", 0, 0.4596, 0.25], ["Sc", "4a", 0, 0, 0], ["In", "4c", 0, 0.7565, 0.25], ["Te", "4c", 0, 0.0731, 0.25], ["Te", "8f", 0, 0.365, 0.0474]], "relaxed_in": "r²SCAN+rVV10", "starting_structure": "a calculated one from the Open Quantum Materials Database"}, "values": {"gap_slope_with_pressure_meV_per_GPa": -105, "gap_slope_with_log_volume_eV": 2.98, "least_direct_gap_slope_with_log_volume_eV": 2.46, "log_moment_slope_with_log_volume": 0.1, "hydrostatic_bulk_modulus_GPa": 28.4}, "ground_state": {"method": "r²SCAN+rVV10", "program": "dft", "energy_above_hull_meV_per_atom": 37, "band_gap_eV": 0.83, "band_gap_with_spin_orbit_eV": 0.77, "magnetic_order": "antiferromagnetic"}, "notes_on_the_results": {"notes": ["With 2% less and more volume (steps of 0.02 in ln V), and the shape and atoms relaxed, in the same magnetic order, the pressure changes by +0.60 and −0.54 GPa, which is a bulk modulus of 28.4 GPa. Each 1% of volume changes a by 0.24%, b by 0.52% and c by 0.24%.", "The r²SCAN+rVV10 gap changes by −61 meV when squeezed and by +58 meV when stretched, so dE/d ln V is 2.98 eV and dE/dP is −105.1 meV per GPa.", "The least direct gap changes by −50 meV when squeezed and by +48 meV when stretched, so its dE/d ln V is 2.46 eV and its dE/dP is −86.6 meV per GPa.", "The integral of the spin density's size, which is 0.81 μB per atom, changes by −0.21% when squeezed and by +0.18% when stretched, so d ln m/d ln V is 0.10."]}, "run_times": {"this_property": ["r²SCAN+rVV10 relaxation in a fixed cell, 7 runs (24 atoms, 60 k-points, spin-polarised): from 45 s (1 step) to 2.2 min (4 steps) on 16 vCPUs, summing to 10 min.", "r²SCAN+rVV10 single point with band energies, 3 runs (24 atoms, 60 k-points, bands at 61 k-points, spin-polarised): 86 to 94 s each on 16 vCPUs (AMD EPYC), summing to 4.5 min.", "Together these used 4.0 vCPU-hours."]}}